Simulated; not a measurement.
{"formula": "Ag3RhF6", "space_group": "C2/m", "property": "surface energy and band edges", "of": {"face": "(1 1 -1)", "termination": "Ag, with F at 0.18 Å beneath it as cut"}, "method": {"name": "r²SCAN on a slab", "program": "dft"}, "notes": ["The cut parts a slightly buckled plane of atoms, and a face that ends in the whole plane can have very different values.", "The cut breaks 18.1 Ag–F (2.29 to 2.49 Å) bonds per nm², for the two new faces together.", "The slab is bare and stoichiometric. A learned potential (PET-OMat) chose its cut and starting positions, from which r²SCAN relaxed it, with its middle held.", "The remaining notes are on the crystal's structure and ground state.", "r²SCAN puts Cu's and Ag's filled d levels too high, so such a compound's gap is typically 1 to 2 eV too narrow, and can close."], "caution": "Some of these results are doubtful; see the notes after them.", "structure": {"cell": {"a": 9.746, "b": 5.559, "c": 6.318, "beta": 126.3}, "sites": [["Ag", "2a", 0, 0, 0], ["Ag", "4i", 0.3005, 0, 0.8139], ["Rh", "2d", 0, 0.5, 0.5], ["F", "4i", 0.2717, 0, 0.4261], ["F", "8j", 0.0796, 0.2585, 0.7804]], "relaxed_in": "r²SCAN", "starting_structure": "a calculated one from the Alexandria database", "slab": {"atoms": 50, "thickness_A": 20.8, "surface_cell": {"a": 5.61, "b": 5.91, "gamma": 86.2}}}, "values": {"surface_energy_J_per_m2": null, "ionisation_energy_eV": null, "electron_affinity_eV": null}, "ground_state": {"method": "r²SCAN", "program": "dft", "energy_above_hull_meV_per_atom": 0, "magnetic_order": "none"}, "notes_on_the_results": {"notes": ["More than 3.5 Å below the face, neighbouring atoms move 0.5 Å against each other as the slab relaxes, so it may no longer be a piece of this crystal. So its figures are unreliable, and none is given as a value."], "on_the_method": {"known_error": "None applies, since it gives no value."}}, "run_times": {"this_property": ["The learned potential PET-OMat, first guess at the structure, which DFT may not use (10 atoms): 9 s on 4 vCPUs (AMD EPYC).", "The learned potential PET-OMat, screening and relaxations of candidate slabs, 3 runs (at most 128 atoms): from 83 s (1 face) to 7.2 min (14 faces) on 16 vCPUs, summing to 11 min.", "r²SCAN relaxation in a fixed cell, 6 runs (cell with vacuum): from 15 s (30 atoms, 9 k-points, 5 steps) to 49 s (50 atoms, 9 k-points, 10 steps) on 16 vCPUs (AMD EPYC), summing to 3.1 min.", "r²SCAN single point, 5 runs (cell with vacuum): from 13 s (30 atoms, 16 k-points) to 36 s (60 atoms, 12 k-points) on 16 vCPUs (AMD EPYC), summing to 2.0 min.", "r²SCAN single point, 5 runs: from 9 s (10 atoms, 112 k-points) to 33 s (30 atoms, 16 k-points, cell with vacuum) on 4 vCPUs (AMD EPYC), summing to 83 s.", "r²SCAN single point with band energies, 2 runs (50 atoms, 16 k-points, cell with vacuum): 58 s (bands at 38 k-points) and 75 s (bands at 22 k-points) on 16 vCPUs (AMD EPYC).", "r²SCAN single point with band energies, 2 runs (10 atoms, bands at 1 k-point): 7 s (60 k-points) and 9 s (5×5×5 k-mesh) on 4 vCPUs (AMD EPYC).", "HSE06 single point with band energies (10 atoms, 5×5×5 k-mesh, bands at 1 k-point): 16 s on 16 vCPUs (AMD EPYC).", "HSE06 single point (30 atoms, 6 k-points, cell with vacuum): 33 s on 16 vCPUs (AMD EPYC).", "Together these used 5.1 vCPU-hours.", "These runs were for 4 cuts of its faces together."]}}